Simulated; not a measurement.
{"formula": "BaCeAuSe2S", "space_group": "Cmcm", "property": "band gap", "method": {"name": "HSE06, without phonons or spin–orbit coupling", "program": "dft", "known_error": "We have no test on such magnets, and in our tests on 44 magnetic insulators of 3d metals HSE06 missed the measured gap by 0.7 eV on average."}, "notes": ["Whether the gap is direct is judged in the zone of the magnetic cell, which is twice as large as the crystal's primitive cell and folds its bands.", "Spin–orbit coupling, which is left out, splits a partly filled f shell, and may change this gap markedly.", "The remaining notes are on the crystal's structure and ground state.", "r²SCAN leaves the 4f electron of trivalent Ce at the Fermi level, which can make an insulator a metal. A partly filled 4f shell has several states in r²SCAN, and a calculation can end in one that is up to 0.1 eV per atom above the lowest.", "r²SCAN+rVV10 can choose the wrong magnetic order, or give one to a crystal that really has none."], "caution": "The crystal's structure or ground state is in some doubt; see the notes after the results.", "values": {"band_gap_eV": 2.14, "gap_type": "indirect", "least_direct_gap_eV": 2.36, "band_gap_with_spin_orbit_eV": null}, "structure": {"cell": {"a": 4.281, "b": 13.966, "c": 10.698}, "sites": [["Ba", "4c", 0, 0.2599, 0.25], ["Ce", "4a", 0, 0, 0], ["Au", "4c", 0, 0.5302, 0.25], ["Se", "8f", 0, 0.3555, 0.5572], ["S", "4c", 0, 0.9258, 0.25]], "relaxed_in": "r²SCAN+rVV10", "starting_structure": "a calculated one from the Open Quantum Materials Database"}, "ground_state": {"method": "r²SCAN+rVV10", "program": "dft", "energy_above_hull_meV_per_atom": 7, "band_gap_eV": 0.71, "band_gap_with_spin_orbit_eV": 0.67, "magnetic_order": "antiferromagnetic", "kind_of_order_is_decided_in_this_method": false}, "notes_on_the_results": {"notes": ["HSE06 with spin–orbit coupling isn't set up here for magnets. The change that the coupling makes in r²SCAN+rVV10 would leave a gap of 2.10 eV, but what it does to this partly filled shell there needn't hold in HSE06.", "The remaining notes are on the crystal's structure and ground state.", "The magnetic order is undecided, since the states that were compared may fill their orbitals differently."]}, "run_times": {"this_property": ["HSE06 single point with band energies, with its SCF unconverged (24 atoms, 12 k-points, bands at 6 k-points, spin-polarised): 4.9 min on 32 vCPUs (Intel Xeon).", "HSE06 single point with band energies (24 atoms, 12 k-points, bands at 6 k-points, spin-polarised): 21 min on 32 vCPUs (Intel Xeon).", "Together these used 14 vCPU-hours."]}}